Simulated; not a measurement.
{"formula": "As2Te3", "space_group": "C2/m", "property": "a dopant's or impurity's charge states, levels and formation energy", "of": {"defect": "Cd on As's site", "site": ["As", "4i", 0.2951, 0, 0.8586]}, "series": ["Guests on As's site in As2Te3 (C2/m)", "Cd on As's site in different crystals"], "results": {"r²SCAN+rVV10": {"method": {"name": "r²SCAN+rVV10 supercell at one k-point, searched from several starting structures in PBEsol, corrected for its size, and set against HSE06's band edges, with the energies of the states that are stable or nearly so from a larger supercell of 100 atoms at four k-points", "program": "VASP 6.6.1 for the supercells and the alignment of the band edges, and our DFT code for the host's permittivities, gap in HSE06 and competing phases, with our own scripts for the search, the relaxations and the size correction", "known_error": "As it's run here, 23 levels of single acceptors were 0.20 eV from measured ones on average, or 48% of their mean depth, and mostly too deep. It gave no value for 1 more, which may be the harder ones. For impurities of all sorts it missed our pass mark in Ge, since it lacked over a fifth of the levels and it often mistook the change from one guest to another: 29 levels were 24% of the gap off on average, and mostly too high. The tests of the method as it's run here weren't blind: the calculation, and our rules for which values count, were refined after results on those cases had been seen, though nothing was fitted to them. With earlier builds and no larger supercell, a blind test missed our pass mark on 15 acceptors, whose depths were 0.20 eV from measured ones on average (75% of the mean depth), and mostly too large. Formation energies were checked only for 8 interstitial 3d metals in Si, and were 0.43 eV (16%) from measured ones on average, and mostly too low.", "formation_energies": "They are VASP's, all lowered by 0.01 eV, which is our DFT code's difference from it on single points at a charge of −1, each with its own elements. That is because VASP's PAW files here are lighter."}, "values": {"host_band_gap_in_HSE06_eV": 0.76, "stable_charges": [0, -1], "transition_levels": [{"charges": "0/-1", "rests_on": "a hydrogen-like model with r²SCAN's band mass", "above_valence_band_eV": 0.0, "below_conduction_band_eV": 0.76, "kind": "shallow acceptor"}], "formation_energy_with_fermi_level_at_valence_band_top_eV": {"+1": 0.95, "0": 0.89, "-1": 0.89}, "formation_energy_with_fermi_level_in_mid_gap_eV": 0.51, "growth_for_these_energies": {"favours_the_defect": "most", "chemical_potentials_from_elements_at_0_K_eV": {"Cd": -1.03, "As": -0.02}, "in_equilibrium_with": ["elemental Te", "solid CdTe from the Materials Project"]}}, "bader_charges": {"method": "Bader's partition of r²SCAN+rVV10's density in our DFT code, on VASP's structures and spins, in units of e. They are usually much smaller than formal charges.", "by_the_cell's_charge": {"−1": {"guest": 0.62, "atom_that_it_replaces": 0.23, "nearest_neighbours": [{"element": "Te", "count": 6, "mean_charge": -0.25, "in_the_perfect_crystal": -0.12}]}}}, "second_code": {"method": "Our DFT code repeated the stable states in r²SCAN+rVV10 as single points on VASP's structures and spins, with its own PAW files and its own energies of the elements. It then searched each for a lower electronic state, with the spin free and the atoms held. The structures, the band edges, any change in a larger supercell and any hydrogen-like estimate are taken from the first calculation, so those aren't checked.", "formation_energy_from_the_elements_in_mid_gap": {"VASP_eV": -0.5, "dft_eV": -0.51, "difference_as_percent": -2.2}, "search_by_charge": {"−1": "It found no state more than 0.05 eV lower."}}}, "HSE06": {"method": {"name": "HSE06 supercell at one k-point, with the atoms relaxed from where r²SCAN+rVV10 left them after a search in PBEsol, and corrected for its size, with r²SCAN+rVV10's changes of energy in a larger supercell of 100 atoms at four k-points", "program": "Our DFT code, after the semilocal runs in VASP 6.6.1, with our own scripts for the search, the relaxations and the size correction", "known_error": "As it's run here, 22 levels of single acceptors were 0.12 eV from measured ones on average, or 29% of their mean depth. It gave no value for 2 more, which may be the harder ones. For impurities of all sorts it missed our pass mark in Ge, since it lacked over a fifth of the levels and it often mistook the change from one guest to another: 30 levels were 24% of the gap off on average, and mostly too high. The tests of the method as it's run here weren't blind: the calculation, and our rules for which values count, were refined after results on those cases had been seen, though nothing was fitted to them."}, "values": {"host_band_gap_eV": 0.73, "stable_charges": [1, -1], "further_charges_may_be_stable": true, "transition_levels": [{"charges": "+1/-1", "above_valence_band_eV": 0.04, "below_conduction_band_eV": 0.69}]}}, "DD-RSH-CAM": {"method": {"name": "DD-RSH-CAM supercell at one k-point, with the atoms relaxed from where r²SCAN+rVV10 left them after a search in PBEsol, and corrected for its size, with r²SCAN+rVV10's changes of energy in a larger supercell of 100 atoms at four k-points", "program": "Our DFT code, after the semilocal runs in VASP 6.6.1, with our own scripts for the search, the relaxations and the size correction", "known_error": "As it's run here, 20 levels of single acceptors were 0.53 eV from measured ones on average, or 122% of their mean depth, and mostly too deep. We count that as a miss. It gave no value for 4 more, which may be the harder ones. For impurities of all sorts it missed our pass mark in Ge, since it lacked over a fifth of the levels and it often mistook the change from one guest to another: 30 levels were 23% of the gap off on average, and mostly too high. The tests of the method as it's run here weren't blind: the calculation, and our rules for which values count, were refined after results on those cases had been seen, though nothing was fitted to them."}, "values": {"host_band_gap_eV": 0.6, "stable_charges": [0, -1], "transition_levels": [{"charges": "0/-1", "rests_on": "a hydrogen-like model with r²SCAN's band mass", "above_valence_band_eV": 0.0, "below_conduction_band_eV": 0.6, "kind": "shallow acceptor"}]}}}, "formation_energy_from_the_elements_in_mid_gap": {"about": "The guest comes from its element at 0 K, and any atom that it replaces returns to its own, so no compound limits their chemical potentials. The Fermi level is in the middle of HSE06's gap, and each method has its own lowest charge there. The elements have r²SCAN's structures and magnetic orders in each method, but for weak moments and moves worth under 0.05 eV, and any change that r²SCAN found in a larger supercell is added in each. Unless it's noted otherwise, the r²SCAN and rev-vdW-DF2 values are VASP's, shifted by our DFT code's difference from it on single points in r²SCAN. The HSE06 value comes from the same code and supercells as its levels, with no dispersion forces. The rev-vdW-DF2 value comes from single points in VASP on r²SCAN's structures and spins, at each charge within 0.5 eV of the lowest in r²SCAN. HSE06's and rev-vdW-DF2's formation energies haven't been checked against measurements.", "r²SCAN+rVV10": {"program": "VASP, shifted towards our DFT code", "charge": -1, "energy_eV": -0.51}, "HSE06": {"program": "our DFT code", "charge": -1, "energy_eV": -0.55, "by_charge_with_fermi_level_at_valence_band_top_eV": {"+1": -0.26, "−1": -0.18}}, "rev-vdW-DF2": {"program": "VASP, shifted towards our DFT code", "charge": -1, "energy_eV": -0.28}, "agreement": {"on_the_sign": "they agree", "spread_eV": 0.27, "spread_as_percent_of_the_mean_size": 60}}, "explaining_quantities": {"about": "These are for the first supercell, and the charges that came out stable, except those whose energy is only an estimate. Each functional relaxes from the last one's structure, and stops once it's predicted to gain under 8 meV more (16 in r²SCAN, after its first step), so distances may be a few hundredths of an Å off its own minimum, or still the last one's. One k-point can split bonds that should be equal, by as much as 6% for a soft centre in a narrow gap, and so a splitting of that size doesn't show a real distortion. A guest's move off its site may be false too. Orbitals are Kohn–Sham ones at the supercell's one k-point, which misses the band edges, and count from that functional's own valence-band top with no correction for the cell's charge, so they aren't transition levels. The nearest atoms needn't all be bonded.", "host_band_edges_on_r²SCAN+rVV10's_structure_with_the_mean_potentials_aligned": {"r²SCAN+rVV10": {"valence_band_top_eV": 0.0, "conduction_band_bottom_eV": 0.52}, "HSE06": {"valence_band_top_eV": -0.15, "conduction_band_bottom_eV": 0.61}}, "host_static_permittivity_in_r²SCAN_principal_values": [21.2, 119.8, 139.8], "r²SCAN+rVV10": {"moments_and_shares": "within VASP's atomic spheres", "nearest_atoms_of_the_replaced_atom_Å": {"Te": [2.73, 2.83, 2.83, 2.92, 2.92, 3.0]}, "by_charge": {"-1": {"nearest_atoms_Å": {"Te": [2.95, 3.14, 3.15]}, "guest_off_its_site_Å": 0.19, "largest_move_of_a_host_atom_Å": 0.43, "the_cell's_moment_μB": 0, "highest_filled_orbital": {"eV": -0.12, "percent_on_the_guest": 1}, "lowest_empty_orbital": {"eV": 0.71, "percent_on_the_guest": 1}}}}, "HSE06": {"moments_and_shares": "Hirshfeld's and Voronoi's, in our DFT code", "nearest_atoms_of_the_replaced_atom_Å": {"Te": [2.7, 2.82, 2.82, 2.92, 2.99]}, "by_charge": {"+1": {"nearest_atoms_Å": {"Te": [2.76, 2.8, 3.09, 3.5], "As": [3.68]}, "guest_off_its_site_Å": 0.79, "largest_move_of_a_host_atom_Å": 0.62, "the_cell's_moment_μB": 0, "highest_filled_orbital": {"eV": -0.13, "percent_on_the_guest": 2}, "lowest_empty_orbital": {"eV": 0.9, "percent_on_the_guest": 3}}, "-1": {"nearest_atoms_Å": {"Te": [2.92, 2.94, 3.15, 3.16]}, "guest_off_its_site_Å": 0.16, "largest_move_of_a_host_atom_Å": 0.43, "the_cell's_moment_μB": 0, "highest_filled_orbital": {"eV": -0.16, "percent_on_the_guest": 1}, "lowest_empty_orbital": {"eV": 0.99, "percent_on_the_guest": 1}}}}, "DD-RSH-CAM": {"moments_and_shares": "Hirshfeld's and Voronoi's, in our DFT code", "nearest_atoms_of_the_replaced_atom_Å": {"Te": [2.72, 2.82, 2.82, 2.93, 2.93, 2.99]}, "by_charge": {"-1": {"nearest_atoms_Å": {"Te": [2.94, 2.96, 3.16, 3.16]}, "guest_off_its_site_Å": 0.16, "largest_move_of_a_host_atom_Å": 0.44, "the_cell's_moment_μB": 0, "highest_filled_orbital": {"eV": -0.14, "percent_on_the_guest": 1}, "lowest_empty_orbital": {"eV": 0.86, "percent_on_the_guest": 1}}}}}, "structure": {"host": {"relaxed_in": "r²SCAN+rVV10", "relaxed_by": "our DFT code", "cell": {"a": 14.613, "b": 4.022, "c": 9.989, "beta": 94.73}, "sites": [["As", "4i", 0.1175, 0, 0.4386], ["As", "4i", 0.2951, 0, 0.8586], ["Te", "4i", 0.1283, 0, 0.9679], ["Te", "4i", 0.2785, 0, 0.3361], ["Te", "4i", 0.4653, 0, 0.7121]], "starting_structure": "a measured one from the Crystallography Open Database"}, "defect_in_r²SCAN+rVV10": {"supercell_vectors_Å": [[-0.856, 0.0, 9.952], [7.307, -10.054, 0.024], [7.307, 10.054, 0.024]], "the_16_nearest_atoms_from_the_guest_by_charge_Å": {"-1": [["Te", 0.82, -2.14, 1.73], ["Te", 0.82, 2.14, 1.74], ["Te", 2.34, 0.0, -1.74], ["Te", -2.72, -0.01, 1.14], ["Te", -1.14, 2.06, -2.08], ["Te", -1.13, -2.07, -2.08], ["As", -1.74, 2.02, 2.73], ["As", -1.74, -2.03, 2.73], ["As", 1.27, 2.08, -3.15], ["As", 1.27, -2.08, -3.15], ["As", -0.16, 4.12, 0.0], ["As", -0.16, -4.12, -0.01], ["Te", -0.8, 0.0, 4.71], ["Te", 2.73, 0.0, 3.94], ["As", -2.38, -0.01, -4.24], ["Te", 2.44, 3.99, -1.54]]}}}, "notes": {"on all the methods": ["Charges from +3 to −1 were calculated, in a supercell of 50 atoms whose images lie 10.0 Å apart. There, at one mean-value k-point, away from Γ, VASP relaxed 81 defect structures with PBEsol, and then, with r²SCAN+rVV10, the best at each charge that the defect held. A relaxation stops, often at its first step in the second functional, once it is predicted to gain under 4 meV more in the first or 8 meV in the second (16 after its first step), and that gain is counted. One that runs out of steps may have up to 50 meV left. The size correction (after Kumagai and Oba) uses a static permittivity of 21 to 140 by axis. Of the structures in PBEsol, 28 began from random distortions on the reported site, at charges of +3, +1 and −1, and eleven of these came to no usable end. Where PBEsol left other forms near the best there, the lowest few were relaxed in r²SCAN+rVV10 too. That stage found no clearly lower state that is counted. Since the first supercell's size can decide between close structures, five more of them, at charges of +3, +1 and −1, were relaxed in r²SCAN+rVV10 in a larger one too. Of those, one gave no usable energy. No clearly lower state came of that. Each of two sites of As had its own search through the charges. The numbers here are for the site As2, on which the defect costs least in r²SCAN+rVV10, to within 0.05 eV, at a charge of +3.", "At a charge of +3 and +1 at least one starting structure didn't settle, or moved atoms too far out for this cell, and is left out.", "The levels on the other site are only for information, and are from r²SCAN+rVV10's energies in the first supercell, counted from HSE06's valence-band top. On As1 it costs 0.14 eV more in mid-gap, and has (0/−1) shallow, under 0.01 eV from the valence-band top by a hydrogen-like model.", "Only the nearest neighbours are listed, so longer bonds may be left out.", "An element's sites are numbered in the order in which the structure lists them.", "Every value leaves out spin–orbit coupling, which in r²SCAN+rVV10 narrows the host's gap by 0.14 eV (26%).", "The host was relaxed with its symmetry kept. On a coarser k-mesh that both codes took, VASP's gap with the supercell's PAW files differs from our DFT code's in HSE06 by −0.042 eV (−5.5%), and in DD-RSH-CAM by −0.019 eV (−3.1%). The conduction-band bottom is set by our DFT code's gap, so depths below it from VASP's cells would change by as much against VASP's own.", "DD-RSH-CAM's share of exact exchange comes from the electronic permittivity in r²SCAN, and wasn't made self-consistent. Fitted to the screening in the random-phase approximation on r²SCAN's bands, its inverse range is 1.20 Å⁻¹.", "The search can still miss a lower structure. In 91 settled defects of a random sample, twelve further random starting structures at each charge that they held lowered the least energy at some Fermi level by over 0.1 eV in 11, in r²SCAN's first supercell. The median of those falls was 0.4 eV (17% of the gap), and the largest 1.9 eV. Counting unstable charges too, 27 of 424 states fell by over 0.1 eV. This record's values include no such further random structures.", "To scale any error here, 0.1 eV is 13% of this crystal's gap in HSE06. The tests and other runs of ours that the methods' notes cite mostly used earlier builds of the programs."], "on r²SCAN+rVV10": ["Aligned by the mean electrostatic potential, HSE06's valence-band top lies 0.15 eV below r²SCAN+rVV10's, and its conduction-band bottom 0.09 eV above r²SCAN+rVV10's, whose gap is 0.52 eV with the supercell's settings. Unless it is said below, a deep level stays put while those edges move, so its depth changes by that edge's shift.", "With r²SCAN+rVV10, VASP also relaxed the states that are stable or nearly so in a larger supercell, of 100 atoms whose images lie 14.6 Å apart, and corrected them likewise. That changed their energies by +0.66 eV at +3, +0.28 eV at +1 and +0.13 eV at −1. In that cell they and the perfect crystal were last relaxed with four k-points in place of one, which by itself changed their energies by up to 0.02 eV. The results include those changes, while the structures are the first cell's. Any other charge takes the change of the nearest one that was repeated. Counting from the valence-band top, the first cell alone gave (+3/−1) at 0.07 eV. A still larger cell might move the formation energy by up to as much again, either way.", "The level (0/−1) is shallow: no deeper state of its hole was found by a search that began in PBEsol, and a hydrogen-like model with a calculated band mass of 0.2 free-electron masses binds it by under 0.01 eV. No positive state was found to be stable in the gap (though the crossing (+1/−1) lies only 0.03 eV inside the valence band).", "With the Fermi level at the valence-band top, the formation energy is 1.14 eV at a charge of +3. By these runs that charge is never stable, and in a larger cell the defect may not keep it.", "The chemical potentials rest on energies at 0 K in r²SCAN+rVV10, by our DFT code, of the elements, the host and any competing phases, each relaxed within its symmetry and searched for lower magnetic states in small cells. Those phases were picked from lists of known and predicted crystals by earlier calculations and learned potentials' estimates, so one may have been missed. Unmeasured cells that seem to be only the host with a little of the guest weren't counted."], "on HSE06": ["Our DFT code then relaxed the perfect cell and four of the defect's structures in HSE06, on the same lattice but without dispersion forces. The perfect cell's atoms moved by up to 0.03 Å, which gained 0.08 eV, and the defect's structures were given the same moves beforehand. The valence-band top and the gap of 0.73 eV are HSE06's by our DFT code for the crystal's own cell, whose atoms were relaxed likewise, but on a k-mesh and with its symmetry kept. That narrowed the gap by 0.03 eV.", "At each structure's end our DFT code searched for a lower electronic state, with the net spin free. The atoms were held in that search, so it can miss a state that is lower only once they have moved. For the states that count it found none more than 0.03 eV lower.", "With r²SCAN+rVV10, VASP also relaxed the states that are stable or nearly so in a larger supercell, of 100 atoms whose images lie 14.6 Å apart, and corrected them likewise. That changed their energies by +0.66 eV at +3, +0.28 eV at +1 and +0.13 eV at −1. In that cell they and the perfect crystal were last relaxed with four k-points in place of one, which by itself changed their energies by up to 0.02 eV. HSE06 wasn't run in that cell, and its energies at those charges are given the same changes. Any other charge takes the change of the nearest one that was repeated.", "As the Fermi level rises through the gap, the defect's charge goes from +1 to −1. (+1/−1) lies 0.04 eV above the valence-band top and 0.69 eV below the conduction-band bottom. It takes more than one electron at once, but there the charge 0 lies 0.04 eV higher by a hydrogen-like estimate, so near that a negative U isn't shown.", "Counting from the valence-band top, the study from r²SCAN+rVV10's energies, in HSE06's gap of 0.76 eV on r²SCAN's structure, has (0/−1) shallow, under 0.01 eV from the valence-band top by a hydrogen-like model.", "At a charge of +3 it can rearrange, but the best such structure that was found misses being stable by 0.18 eV where it comes nearest: it has 4 Te at 2.74 to 2.94 Å, where As had 6 Te at 2.72 to 2.98 Å (of which 2 Te are now 4.05 Å away), and lies 1.1 Å off the site, and 3 Te atoms have moved 0.7 Å off their sites, and two Te have formed a bond of 2.78 Å.", "In HSE06 some of the charge is in a band at a charge of 0, so that state is left out.", "The defect's own relaxation in HSE06 gained 0.12 eV at +3, 0.12 eV at +1 and 0.03 eV at −1.", "A charge of 0 came out stable in r²SCAN, and here its energy is only an estimate, so the level that skips it may be false.", "The level (+1/−1) lies so near the valence-band top that the charge +1 may not be stable.", "This Cd has no valence electron left to give once the defect's charge is −1, so at +1 the further holes are on the host's atoms."], "on DD-RSH-CAM": ["Our DFT code then relaxed the perfect cell and four of the defect's structures in DD-RSH-CAM, on the same lattice but without dispersion forces. The perfect cell's atoms moved by up to 0.02 Å, which gained 0.01 eV, and the defect's structures were given the same moves beforehand. The valence-band top and the gap of 0.60 eV are DD-RSH-CAM's by our DFT code for the crystal's own cell, whose atoms were relaxed likewise, but on a k-mesh and with its symmetry kept. That hardly changed the gap. DD-RSH-CAM's share of exact exchange falls from 100% at short range to 3% at long range, which is the inverse of the crystal's electronic permittivity, and is half way between at 0.4 Å.", "At each structure's end our DFT code searched for a lower electronic state, with the net spin free. The atoms were held in that search, so it can miss a state that is lower only once they have moved. For the states that count it found none more than 0.03 eV lower.", "With r²SCAN+rVV10, VASP also relaxed the states that are stable or nearly so in a larger supercell, of 100 atoms whose images lie 14.6 Å apart, and corrected them likewise. That changed their energies by +0.66 eV at +3, +0.28 eV at +1 and +0.13 eV at −1. In that cell they and the perfect crystal were last relaxed with four k-points in place of one, which by itself changed their energies by up to 0.02 eV. DD-RSH-CAM wasn't run in that cell, and its energies at those charges are given the same changes. Any other charge takes the change of the nearest one that was repeated.", "As the Fermi level rises through the gap, the defect's charge goes from 0 to −1. (0/−1) is shallow: no deeper state of its hole was found, and a hydrogen-like model with a calculated band mass of 0.2 free-electron masses binds it by under 0.01 eV. No positive state was found to be stable in the gap (though the crossing (+1/−1) lies only 0.10 eV inside the valence band).", "Counting from the valence-band top, the study from r²SCAN+rVV10's energies, in HSE06's gap of 0.8 eV, has (0/−1) shallow, under 0.01 eV from the valence-band top by a hydrogen-like model.", "At a charge of +1 it can rearrange, but the best such structure that was found misses being stable by 0.20 eV where it comes nearest: it has 4 Te at 2.75 to 3.03 Å, where As had 6 Te at 2.75 to 2.98 Å (of which 2 Te are now 3.65 to 3.72 Å away), and lies 0.8 Å off the site, and two Te have formed a bond of 2.83 Å.", "In DD-RSH-CAM some of the charge is in a band at a charge of 0, so that state is left out.", "The defect's own relaxation in DD-RSH-CAM gained 0.05 eV at +3, 0.04 eV at +1 and 0.03 eV at −1.", "These further numbers aren't settled. A state at a charge of 0 isn't counted, since some of the charge is in a band. If it is counted, then by DD-RSH-CAM's own states, at +3, +1, 0 and −1, (0/−1) lies 0.11 eV inside the valence band. The energy of so spread a hole depends on the cell. At its one k-point, the perfect crystal's highest filled level lies 0.16 eV below the valence-band top, and the hole gains up to 0.06 eV by exchange with itself.", "A shallow level's depth isn't the hybrid's own, since the model takes the mass and permittivity that the study in r²SCAN used."]}, "run_times": ["HSE06 single point, with a search for lower states, in our DFT code (50 atoms): 183 s on 8 vCPUs (AMD EPYC).", "HSE06 relaxation, with a search for lower states, in our DFT code, 6 runs (50 atoms): 180 to 1,256 s each on 8 vCPUs (AMD EPYC, Intel Xeon).", "HSE06 band edges of the host in our DFT code (10 atoms): 23 s on 16 vCPUs (AMD EPYC).", "HSE06 relaxation of the host's own cell in our DFT code (10 atoms): 131 s on 8 vCPUs (Intel Xeon).", "HSE06 band edges of the host in our DFT code (10 atoms): 117 s on 8 vCPUs (Intel Xeon).", "DD-RSH-CAM single point, with a search for lower states, in our DFT code (50 atoms): 211 s on 8 vCPUs (AMD EPYC).", "DD-RSH-CAM relaxation, with a search for lower states, in our DFT code, 5 runs (50 atoms): 169 to 2,820 s each on 8 vCPUs (AMD EPYC, Intel Xeon).", "DD-RSH-CAM band edges of the host in our DFT code (10 atoms): 25 s on 16 vCPUs (AMD EPYC).", "DD-RSH-CAM relaxation of the host's own cell in our DFT code (10 atoms): 118 s on 8 vCPUs (Intel Xeon).", "DD-RSH-CAM band edges of the host in our DFT code (10 atoms): 53 s on 8 vCPUs (AMD EPYC).", "HSE06 single point of a reference in our DFT code, 2 runs (2 atoms): 17 to 28 s each on 8 vCPUs (AMD EPYC).", "r²SCAN+rVV10 single point, with a search for lower states, in our DFT code, 2 runs (50 atoms): 56 to 70 s each on 8 vCPUs (AMD EPYC, Intel Xeon).", "r²SCAN+rVV10 single point of a reference in our DFT code, 2 runs (2 atoms): 4 to 8 s each on 8 vCPUs (AMD EPYC, Intel Xeon)."]}